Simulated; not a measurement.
{"formula": "Pd3Te2", "space_group": "Cmcm", "property": "surface energy and work function", "of": {"face": "(0 0 1)", "termination": "half a plane of PdTe, with Pd at 1.44 Å beneath it as cut"}, "method": {"name": "r²SCAN on a slab", "program": "dft", "known_error": "In our r²SCAN tests, work functions were 0.2 eV too low on average and up to 0.7 (37 faces of 16 crystals), and five elements' mean surface energies within 21% of measurement; compounds' are untested."}, "notes": ["The surface stress is rough: in our test on one face of a metal, it went from 0.8 to 1.9 N/m with the mesh and the thickness.", "The cut leaves half of one plane on each side, and a face that ends in a whole plane can have very different values.", "The cut breaks 20.0 Pd–Te (2.72 to 2.82 Å) and 12.0 Pd–Pd (2.88 to 3.01 Å) bonds per nm², for the two new faces together.", "The slab is bare and stoichiometric. A learned potential (PET-OMat) chose its cut and starting positions, from which r²SCAN relaxed it. A reconstruction may have been missed, and no other thickness was tried.", "The values leave out spin–orbit coupling.", "The remaining notes are on the crystal's structure and ground state.", "A real form can lie above another if it is made at high pressure or temperature. DFT can also misrank two forms, as r²SCAN puts rutile above anatase, and hcp Co above bcc."], "values": {"surface_energy_J_per_m2": 0.77, "work_function_eV": 4.8, "tensile_surface_stress_averaged_over_directions_N_per_m": 1.0, "outer_atoms_move_out_from_slab_middle_A": {"Pd": -0.33, "Te": 0.01}}, "structure": {"cell": {"a": 3.903, "b": 12.818, "c": 7.932}, "sites": [["Pd", "4c", 0, 0.4655, 0.25], ["Pd", "8f", 0, 0.3381, 0.5688], ["Te", "4a", 0, 0, 0], ["Te", "4c", 0, 0.2578, 0.25]], "relaxed_in": "r²SCAN", "starting_structure": "a calculated one from the Materials Project", "slab": {"atoms": 40, "thickness_A": 15.9, "surface_cell": {"a": 6.7, "b": 7.81, "gamma": 106.9}}}, "ground_state": {"method": "r²SCAN", "program": "dft", "energy_above_hull_meV_per_atom": 63, "magnetic_order": "none"}, "notes_on_the_results": {"notes": ["Another cut of this face gives 0.72 J/m².", "The remaining notes are on the crystal's structure and ground state.", "The crystal lies 63 meV per atom above another structure of this formula, one from OQMD in space group R32."]}, "run_times": {"this_property": ["The learned potential PET-OMat, first guess at the structure, which DFT may not use (10 atoms): 7 s on 4 vCPUs (Intel Xeon).", "The learned potential PET-OMat, screening and relaxations of candidate slabs, 4 runs (at most 112 atoms): from 28 s (1 face) to 7.8 min (13 faces) on 16 vCPUs, summing to 11 min.", "r²SCAN relaxation in a fixed cell, 4 runs (cell with vacuum): from 3.9 min (40 atoms, 25 k-points, 5 steps) to 15 min (40 atoms, 30 k-points, 9 steps) on 16 vCPUs (AMD EPYC), summing to 30 min.", "r²SCAN single point, 7 runs: from 30 s (10 atoms, 1,127 k-points) to 4.5 min (40 atoms, 63 k-points, cell with vacuum) on 16 vCPUs, summing to 17 min.", "Together these used 15 vCPU-hours.", "These runs were for 4 cuts of its faces together."]}}